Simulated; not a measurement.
{"formula": "ZnSnO3", "space_group": "R3c", "property": "thermal expansion", "method": {"name": "the quasi-harmonic approximation to first order (Grüneisen's relation), by finite displacements in r²SCAN", "program": "Our DFT code for the forces and stresses, with our own scripts for the phonons and their sums", "known_error": "In our test of r²SCAN on 31 insulators without moments, mostly simple and all bonded in three dimensions, the mean coefficient near 300 K was typically 9% from the measured one, and nine in ten were within 20%, while the seven whose axes were compared, all uniaxial, were typically 1 × 10⁻⁶/K off along an axis and 4 at worst, which a crystal that expands more may exceed."}, "notes": ["The phonons are frozen waves at 2 special wavevectors, in supercells of up to 40 atoms, with the crystal pulled and pushed by up to 0.8%.", "The modes and the stiffness are kept as at 0 K, so above 300 K a real crystal's coefficient usually rises further than these do.", "The full quasi-harmonic approximation, which lets the crystal soften as it swells and here, as a simplification, takes each frequency as a straight line in the strain, tends to overshoot in insulators.", "The listed modes are at the volume of 0 K, and their Grüneisen parameters are for pressure from all sides. A single mode's is less sure than a group's, above all at a low frequency.", "Left out are defects, melting and other changes of phase, and any anharmonicity beyond the modes' shift with strain.", "A mean coefficient is over the directions, and at one temperature unless a range is named. The bulk moduli are Reuss's bound. Those at 0 and 300 K are the static lattice's at those temperatures' volumes, so they have only the softening that comes from swelling. The modes are grouped by frequency, and their Grüneisen parameters are weighted by heat capacity. Those, the thermal pressures and any compliances are at the volume of 0 K with zero-point motion, and the mean coefficient is the thermal pressure over three times the modulus there.", "Wavevectors q are in the reciprocal axes of the conventional cell.", "The values leave out spin–orbit coupling.", "The remaining notes are on the crystal's structure and ground state.", "The gap of an oxide of Zn, Cd, In or tetravalent Sn in r²SCAN is often half the real one."], "caution": "The crystal's structure or ground state is in some doubt; see the notes after the results.", "structure": {"cell": {"a": 5.27, "c": 14.02}, "sites": [["Zn", "6a", 0, 0, 0], ["Sn", "6a", 0, 0, 0.2179], ["O", "18b", 0.0358, 0.3569, 0.2876]], "relaxed_in": "r²SCAN", "starting_structure": "a calculated one from the Materials Project"}, "values": {"mean_linear_expansion_at_300_K_1e-6_per_K": 7.3, "expansion_by_axis_at_300_K_1e-6_per_K": {"a": 6.6, "b": 6.6, "c": 8.7}, "thermal_pressure_by_axis_at_300_K_MPa_per_K": {"a": 4.3, "b": 4.3, "c": 4.0}, "compliances_at_0_K_per_TPa": {"S11 + S12": 2.74, "S13": -1.27, "S33": 4.92}, "mean_linear_expansion_by_temperature_1e-6_per_K": {"100 K": 3.2, "200 K": 5.8, "300 K": 7.3, "400 K": 8.1, "500 K": 8.5, "700 K": 8.9, "1000 K": 9.2, "1300 K": 9.3}, "mean_linear_expansion_from_300_to_1000_K_1e-6_per_K": 8.7, "fully_quasi_harmonic_expansion_at_300_K_1e-6_per_K": 7.5, "mean_gruneisen_parameter_at_300_K": 1.44, "mean_frequency_by_third_of_the_modes_cm-1": {"lowest": 143, "middle": 315, "highest": 570}, "gruneisen_parameter_by_third_of_the_modes": {"lowest": 1.6, "middle": 1.2, "highest": 1.6}, "part_of_mean_expansion_by_third_of_the_modes_1e-6_per_K": {"lowest": 3.2, "middle": 2.2, "highest": 1.9}, "thermal_pressure_at_300_K_MPa_per_K": 4.1, "zero_point_swelling_percent_of_volume": 0.69, "volume_at_300_K_Å3_per_atom": 11.36, "density_at_300_K_g_per_cm3": 6.78, "static_bulk_modulus_GPa": 193, "bulk_modulus_at_0_K_GPa": 188, "bulk_modulus_at_300_K_GPa": 185, "heat_capacity_at_constant_pressure_at_300_K_J_per_K_mol_atoms": 19.7, "specific_heat_at_300_K_J_per_g_K": 0.424, "calculated_wavevectors": [{"at": "q = (0, 0, 3/4)", "percent_of_zone": 25.0, "modes_as_cm-1_and_gruneisen_parameter": [[58, 1.8], [58, 1.8], [105, 1.0], [106, 3.1], [140, 1.9], [140, 1.9], [147, 2.0], [203, 1.23], [203, 1.23], [228, 1.21], [228, 1.21], [252, 1.03], [257, 0.95], [257, 0.95], [290, 1.48], [290, 1.48], [373, 0.96], [392, 0.94], [418, 1.61], [418, 1.61], [469, 1.48], [469, 1.48], [488, 1.39], [526, 1.38], [545, 1.84], [545, 1.84], [629, 1.69], [629, 1.69], [691, 1.41], [693, 1.46]]}, {"at": "q = (0, 1/2, 1/4)", "percent_of_zone": 75.0, "modes_as_cm-1_and_gruneisen_parameter": [[94, 1.7], [98, 2.5], [106, 2.1], [119, 0.4], [131, 1.9], [143, 1.1], [170, 1.12], [183, 1.38], [189, 1.78], [209, 0.85], [231, 1.48], [232, 0.92], [239, 1.36], [266, 1.16], [296, 1.31], [321, 1.11], [331, 1.12], [361, 1.0], [427, 1.53], [433, 1.56], [468, 1.71], [477, 1.58], [501, 1.39], [524, 1.21], [563, 1.77], [581, 1.76], [594, 1.54], [620, 1.76], [684, 1.45], [689, 1.47]]}]}, "ground_state": {"method": "r²SCAN", "program": "our DFT code", "energy_above_hull_meV_per_atom": 32, "magnetic_order": "none"}, "notes_on_the_results": {"notes": ["As a check, a set that samples the zone more coarsely (one special wavevector, in a supercell of 20 atoms) gives a mean coefficient of 7.4 × 10⁻⁶/K and a mean Grüneisen parameter of 1.45, both at 300 K. Along an axis the two sets' coefficients differ by up to 0.0 × 10⁻⁶/K. Both sets were chosen by the learned potentials PET-OMAD and PET-MAD, which give 8.5 and 7.4 × 10⁻⁶/K for the mean coefficient at 300 K, on structures that the potentials relaxed and DFT didn't.", "In the coarser set of wavevectors, the Grüneisen parameters of the groups of modes differ by up to 0.05, and their mean frequencies by up to 1%.", "No mode at these wavevectors has a negative Grüneisen parameter.", "In DFT the crystal has no imaginary mode at the wavevectors that were calculated for these numbers, near the volume that zero-point motion gives it. It is stable throughout the zone in the learned potentials PET-OMAD, PET-MAD and PET-OMat, on structures that the potentials relaxed and DFT didn't.", "A separate calculation of its harmonic spectrum, by frozen waves, found no imaginary mode at its own wavevectors.", "The remaining notes are on the crystal's structure and ground state.", "Only estimates put some other structures of this formula higher, so one may still be lower. They rest partly on a stored DFT result in VASP's r²SCAN+rVV10, shifted by a fit to the scale of our DFT code's r²SCAN, and partly on a structure that a learned potential relaxed, and DFT didn't."]}, "run_times": {"this_property": ["The learned potential PET-OMAD, relaxation, and quasi-harmonic phonons in supercells (10-atom unit cell): 79 s on 4 vCPUs (AMD EPYC).", "The learned potential PET-MAD, relaxation, and quasi-harmonic phonons in supercells (10-atom unit cell): 54 s on 4 vCPUs (Intel Xeon).", "The learned potential PET-OMat, relaxation, and quasi-harmonic phonons in supercells (10-atom unit cell): 71 s on 4 vCPUs (AMD EPYC).", "Our DFT code, r²SCAN single point, 18 runs (10 atoms, 6×6×6 k-mesh): 9 to 14 s each on 4 vCPUs (AMD EPYC), summing to 3.0 min.", "Our DFT code, r²SCAN single point, 140 runs: from 11 s (20 atoms, 108 k-points) to 35 s (40 atoms, 60 k-points) on 16 vCPUs (AMD EPYC), summing to 48 min.", "Together these used 13 vCPU-hours."]}}